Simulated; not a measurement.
{"formula": "BiCuCr2O8", "space_group": "I-4m2", "property": "orbital make-up of the electronic states", "method": {"name": "r²SCAN+U (U = 3 eV on Cu and 1 eV on Cr), with Löwdin's projections of the states", "program": "our DFT code", "known_error": "In our tests on eleven compounds of Cr to Ni, VASP's U, which acts on other orbitals than our DFT code's, gave the d states 1 to 9 points more of the valence edge, in one made the lowest empty state another band's, and moved the d states' centre up by up to 0.4 eV and the anion's p down by up to 0.6 in the five where those were compared, while another choice of orbitals often changes a share by 10 to 60% of itself."}, "notes": ["Our DFT code projects the states on free atoms' orbitals, made orthogonal by Löwdin's method, and our own script averages over energy, so counts and shares are approximate.", "A shell's centre is the mean energy of the middle 80% of its filled states, over all its element's atoms, and its marks are the means around their 10% and 90% points. Its count includes its share of the bonds, so a formally empty shell has one too.", "What a shell has below the lowest energy that is counted, as in the 2s bands of N, O and F, is left out, so its count can be short.", "Energies are from the valence-band top, and states are counted down to −12 eV, or −17 for Bi 6s. A shell may have gaps between its marks, so its centre is a mean and needn't be a level. Weight in a distant band can pull a mark far out, and the centre too.", "The U lowers the filled states of the shell that it acts on and raises the empty ones, so these figures depend on its size.", "The shares of the highest filled and the lowest empty state are means over any states that are degenerate with them. Those within 0.3 eV can differ, since a flatter band nearby can outweigh that state.", "The rest of the states lies in shells that aren't named, such as most elements' outer s, or in no orbital, as between the atoms. Most metals' empty p shells aren't projected on, so their neighbours' counts and shares take in part of that weight.", "These states are calculated without spin–orbit coupling, which would split Bi 6p.", "The remaining notes are on the crystal's structure and ground state.", "In our tests on oxides, the gap in r²SCAN with a U missed measured ones by 0.5 eV on average, and was about as often too wide as too narrow."], "values": {"filled_shells": {"Bi 6s": {"electrons_per_atom": 1.7, "centre_eV": -8.55, "lower_mark_eV": -10.4, "upper_mark_eV": -1.8}, "Bi 6p": {"electrons_per_atom": 1.0, "centre_eV": -5.61, "lower_mark_eV": -6.3, "upper_mark_eV": -3.0}, "Cu 3d": {"electrons_per_atom": 9.8, "centre_eV": -0.45, "lower_mark_eV": -2.1, "upper_mark_eV": -0.1}, "Cr 3d": {"electrons_per_atom": 3.9, "centre_eV": -5.03, "lower_mark_eV": -6.2, "upper_mark_eV": -3.0}, "O 2p": {"electrons_per_atom": 4.7, "centre_eV": -3.64, "lower_mark_eV": -5.8, "upper_mark_eV": -1.8}}, "shares_within_0.3_eV_of_the_valence_band_top_percent": {"Cu 3d": 82, "O 2p": 12, "Cr 3d": 3, "the rest": 2}, "shares_within_0.3_eV_of_the_conduction_band_bottom_percent": {"Cr 3d": 59, "O 2p": 23, "Bi 6p": 11, "Cu 3d": 1, "the rest": 6}, "shares_of_the_highest_filled_state_percent": {"Cu 3d": 81, "O 2p": 12, "Cr 3d": 4, "the rest": 3}, "shares_of_the_lowest_empty_state_percent": {"Cr 3d": 62, "O 2p": 19, "Bi 6p": 14, "Cu 3d": 1, "the rest": 5}}, "structure": {"cell": {"a": 7.062, "c": 6.327}, "sites": [["Bi", "2a", 0, 0, 0], ["Cu", "2c", 0, 0.5, 0.25], ["Cr", "2b", 0, 0, 0.5], ["Cr", "2d", 0, 0.5, 0.75], ["O", "8i", 0.1855, 0, 0.6613], ["O", "8i", 0.3155, 0, 0.0937]], "relaxed_in": "r²SCAN+U (U = 3 eV on Cu and 1 eV on Cr)", "starting_structure": "a calculated one from the Alexandria database"}, "ground_state": {"method": "r²SCAN+U", "program": "our DFT code", "energy_above_hull_meV_per_atom": 85, "magnetic_order": "none"}, "run_times": {"this_property": ["Our DFT code, r²SCAN+U single point with density of states (12 atoms, 6×6×6 k-mesh, 12×12×12 k-mesh for the density of states): 19 s on 16 vCPUs (AMD EPYC)."]}}